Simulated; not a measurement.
{"formula": "YIr2", "space_group": "Fd-3m", "property": "relaxed structure and ground state", "method": {"name": "r²SCAN+D4", "program": "dft", "in_general": "The crystal is relaxed with density functional theory in a plane-wave PAW code, using r²SCAN+D4, with spin. That is r²SCAN, a meta-GGA functional, with the D4 correction for dispersion forces. DFT starts from a learned potential's guess (PET-MAD or PET-OMat) where that lies near the starting structure, and from the starting structure too where the guess goes far. A few collinear magnetic orders are tried wherever a moment survives, and the relaxation keeps the starting symmetry unless such an order lowers it. All this is at 0 K, for perfectly ordered crystals, without zero-point energy, spin–orbit coupling or a Hubbard U. D4 adds an attraction between pairs of atoms, whose strength goes by their elements, their numbers of neighbours and their estimated charges, and a term for triples. For many elements the pairs' strength can change abruptly with the number of neighbours, which put steps of up to 40 meV per atom in the energies of their measured crystals as we scaled the cells. Such steps turned up with Be, Na, Mg, K, Ca, Cr, Mn, Fe, Co, Ni, Rb, Sr, Tc, Ru, Pd, In, Sn, Cs, Ba, Eu, Re, Os, Tl and Pb, though seldom with some of them. Smaller ones, of up to about 7 meV per atom, also turned up with some of the other elements, most often Mo and W."}, "structure": {"origin_choice": 2, "cell": {"a": 7.519}, "sites": [["Y", "8a", 0.125, 0.125, 0.125], ["Ir", "16d", 0.5, 0.5, 0.5]], "relaxed_in": "r²SCAN+D4", "starting_structure": "a measured one from the Crystallography Open Database", "before_relaxation": {"space_group": "Fd-3m", "origin_choice": 2, "cell": {"a": 7.5}, "sites": [["Y", "8a", 0.125, 0.125, 0.125], ["Ir", "16d", 0.5, 0.5, 0.5]]}}, "values": {"volume_Å3_per_atom": 17.71, "density_g_per_cm3": 14.79, "formation_energy_eV_per_atom": -0.865, "band_gap_eV": 0.0, "magnetic_order": "none"}, "measured": ["Measured at an unlisted temperature: a = 7.500 Å (Compton and Matthias, Acta Crystallographica 12, 651, 1959; COD 2310885). The relaxed volume is 0.8% larger."], "notes_on_the_results": {"notes": ["Relaxed YIr₂: space group Fd-3m, 6 atoms in the primitive cell, 17.71 Å³ per atom, 14.79 g/cm³", "Neighbours: Y has 12 Ir at 3.12 Å and 4 Y at 3.26 Å. Ir has 6 Ir at 2.66 Å and 6 Y at 3.12 Å [icosahedron].", "Formation energy: −0.865 eV per atom, from hcp Y (space group P6_3/mmc, ferromagnetic in r²SCAN+D4, unlike the real metal; the moments lower it by about 40 meV per atom) and fcc Ir (space group Fm-3m).", "Magnetism: no moments. No lower state came from starting with parallel spins.", "Band gap (r²SCAN+D4): none, so it is a metal. The density of states at the Fermi level, averaged over about 0.1 eV, is 0.52 per eV per atom."]}, "run_times": {"this_calculation": ["r²SCAN+D4 single point, 5 runs (6 atoms): from 4 s (7×7×7 k-mesh, spin-polarised, light settings) to 12 s (1,024 k-points) on 4 vCPUs (AMD EPYC), summing to 39 s.", "r²SCAN+D4 relaxation (6 atoms, 7×7×7 k-mesh, 5 steps): 7 s on 4 vCPUs (AMD EPYC).", "r²SCAN+D4 single point with band energies (6 atoms, 432 k-points, bands at 83 k-points): 11 s on 4 vCPUs (AMD EPYC).", "Together these used 3.8 vCPU-minutes."]}}